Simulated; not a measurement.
{"formula": "CsRhS2", "space_group": "R-3m", "property": "electric field gradients and quadrupole couplings", "method": {"name": "r²SCAN", "program": "dft", "known_error": "In our tests on 74 crystals, 83 quadrupole couplings of various elements lay typically 10% from the measured ones, and within 25% four times in five, though small ones can be far off."}, "notes": ["The gradients are for atoms at rest. Vzz is the tensor's principal value of largest size. A coupling is the size of eQVzz/h, for the isotope's tabulated quadrupole moment Q (Stone, IAEA, INDC(NDS)-0833, 2021).", "The remaining notes are on the crystal's structure and ground state.", "The gap in r²SCAN is typically 20 to 30% too narrow, by our tests."], "structure": {"cell": {"a": 3.746, "c": 22.156}, "sites": [["Cs", "3a", 0, 0, 0], ["Rh", "3b", 0, 0, 0.5], ["S", "6c", 0, 0, 0.2168]], "relaxed_in": "r²SCAN", "starting_structure": "a calculated one, made by putting other elements into a structure from the Materials Project or the Crystallography Open Database and relaxing it with the learned potential PET-OMat"}, "values": {"sites": {"Cs": {"Vzz_1e21_V_per_m2": -19.5, "asymmetry": 0.0, "isotope": "133Cs", "quadrupole_coupling_size_MHz": 1.62, "highest_NQR_line_MHz": 0.347}, "Rh": {"Vzz_1e21_V_per_m2": 0.64, "asymmetry": 0.0}, "S": {"Vzz_1e21_V_per_m2": -5.62, "asymmetry": 0.0, "Vzz_axis": "along c", "isotope": "33S", "quadrupole_coupling_size_MHz": 9.42, "highest_NQR_line_MHz": 4.71}}}, "ground_state": {"method": "r²SCAN", "program": "dft", "energy_above_hull_meV_per_atom": 17, "magnetic_order": "none"}, "notes_on_the_results": {"notes": ["By Löwdin's projections, S's p orbital along the axis of Vzz holds 1.55 electrons, and the two across it 1.47 each on average. These counts move charge from anions to cations, so they compare only between sites with like neighbours, and to about 0.03 electron. In our tests an imbalance of under 0.2 electron followed the gradient poorly."]}, "run_times": {"this_property": ["r²SCAN single point with electric field gradients (4 atoms, 400 k-points): 8 s on 4 vCPUs (Intel Xeon).", "r²SCAN single point (4 atoms, 400 k-points): 6 s on 4 vCPUs (Intel Xeon).", "Together these used 56 vCPU-seconds."]}}